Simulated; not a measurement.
{"formula": "La5Sn2Bi", "space_group": "I4/mcm", "property": "electric field gradients and quadrupole couplings", "method": {"name": "r²SCAN", "program": "dft", "known_error": "In our tests on 74 crystals, none a known magnet or with a U, 83 quadrupole couplings lay typically 10% from the measured ones, but small ones can be far off, and in four salts with nearly degenerate d orbitals Fe's Mössbauer splittings were mostly 1.6 to 3 times too large."}, "notes": ["The gradients are for atoms at rest. Vzz is the tensor's principal value of largest size. A coupling is the size of eQVzz/h, for the isotope's tabulated quadrupole moment Q (Stone, IAEA, INDC(NDS)-0833, 2021, and for Bi arXiv:2503.19488). A site's number counts its element's sites in the structure's order. The gradients are calculated with harder PAW data than usual, which can change the gradients at elements other than Bi by about a tenth.", "Spin–orbit coupling is left out, which can move the gradients at and beside Sn and Bi. In our tests it moved some heavy elements' by next to nothing, and Bi's in Bi₂Se₃ by over half.", "The gradients are those of the magnetic state, whose order, uneven filling of the orbitals or slight distortion can give a site a gradient or an asymmetry that the structure's symmetry forbids. Where it makes a site's atoms differ, the largest is given. An NQR line leaves out the hyperfine field of that order, which would split it.", "The remaining notes are on the crystal's structure and ground state.", "r²SCAN can give a metal moments that are too large, or that the real one lacks, and can choose the wrong order."], "caution": "Some of these results are doubtful; see the notes after them.", "structure": {"cell": {"a": 8.633, "c": 14.689}, "sites": [["La", "4c", 0, 0, 0], ["La", "16l", 0.1592, 0.6592, 0.1472], ["Sn", "8h", 0.3597, 0.8597, 0], ["Bi", "4a", 0, 0, 0.25]], "relaxed_in": "r²SCAN", "starting_structure": "a calculated one from the Alexandria database"}, "values": {"sites": {"La1": {"Vzz_1e21_V_per_m2": 17.8, "asymmetry": 0.0, "isotope": "139La", "quadrupole_coupling_size_MHz": 88.9, "highest_NQR_line_MHz": 19.0}, "La2": {"Vzz_1e21_V_per_m2": -0.91, "asymmetry": 0.27, "isotope": "139La", "quadrupole_coupling_size_MHz": 4.52, "highest_NQR_line_MHz": 0.961}, "Sn": {"Vzz_1e21_V_per_m2": 11.3, "asymmetry": 0.91}, "Bi": {"Vzz_1e21_V_per_m2": 0.18, "asymmetry": 0.0, "Vzz_axis": "along c (towards a neighbouring La)", "isotope": "209Bi", "quadrupole_coupling_size_MHz": 1.8, "highest_NQR_line_MHz": 0.299}}}, "ground_state": {"method": "r²SCAN", "program": "dft", "energy_above_hull_meV_per_atom": 24, "magnetic_order": "ferromagnetic"}, "notes_on_the_results": {"notes": ["By Löwdin's projections, Bi's p orbital along the axis of Vzz holds 1.28 electrons, and the two across it 1.27 each on average. These counts move charge from anions to cations, so they compare only between sites with like neighbours, and to about 0.03 electron. In our tests an imbalance of under 0.2 electron followed the gradient poorly.", "At La1, La2 and Sn, a coarser mesh of k-points may change the gradient by up to a quarter, or by 0.04 × 10²¹ V/m² where it is small.", "Where the asymmetry is near 1, Vzz's sign and axis say little."]}, "run_times": {"this_property": ["r²SCAN single point with electric field gradients, 2 runs (16 atoms, spin-polarised, 800 eV cutoff): 2.1 min (200 k-points) and 3.5 min (432 k-points) on 16 vCPUs (AMD EPYC).", "r²SCAN single point (16 atoms, 200 k-points, spin-polarised): 62 s on 16 vCPUs (AMD EPYC).", "Together these used 1.8 vCPU-hours."]}}